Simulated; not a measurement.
{"formula": "Mg4CuAu5", "space_group": "P4/mmm", "property": "optical response and colour of a metal", "method": {"name": "r²SCAN", "program": "dft", "known_error": "In our tests on 21 metals, its reflectance near 633 nm missed the measured one by 4 percentage points in the median, but by 19 to 28 in copper, TiN and AuAl₂, and in an earlier test by 38 in VN."}, "notes": ["The spectrum is that of independent particles, without local fields or spin–orbit coupling. The free electrons' damping isn't calculated, but taken as 0.1 eV. The transitions between bands are smeared by 0.1 eV, and their lifetimes, which would smooth peaks and dips, are left out.", "A reflectance is a flat surface's at normal incidence, and the colour is that of its mirror reflection in daylight. They and ε are means over polarisations. The film is free-standing and has that mean ε, and the sunlight is AM1.5G. The sphere is far smaller than the wavelength, and a value for a range is a mean over photon energy.", "r²SCAN puts the filled d bands of Au too high, so any transitions from them begin too low, in a true metal by some tenths of an eV.", "The lowest plasmon is taken as the first energy at which ε₁ rises through zero with an ε₂ under 2, or under 5 if that zero is sharp."], "structure": {"cell": {"a": 3.247, "c": 15.975}, "sites": [["Mg", "2g", 0, 0, 0.1888], ["Mg", "2g", 0, 0, 0.3965], ["Cu", "1a", 0, 0, 0], ["Au", "1d", 0.5, 0.5, 0.5], ["Au", "2h", 0.5, 0.5, 0.0901], ["Au", "2h", 0.5, 0.5, 0.2928]], "relaxed_in": "r²SCAN", "starting_structure": "a calculated one from the Alexandria database"}, "values": {"unscreened_plasma_energy_of_free_electrons_eV": 7.92, "least_unscreened_plasma_energy_over_polarisations_eV": 7.64, "polarisation_of_plasmon_and_onset": "none, as they are those of the mean ε", "lowest_plasmon_eV": null, "interband_onset_eV": null, "reflectance_percent": {"450 nm": 79, "550 nm": 83, "633 nm": 85, "650 nm": 86}, "permittivity_at_633_nm": {"ε1": -24, "ε2": 11}, "interband_ε2": {"0.5 eV": 82, "0.75 eV": 35, "1 eV": 29, "1.25 eV": 27, "1.5 eV": 24, "2 eV": 9.8, "3 eV": 4.1, "5 eV": 3.0}, "plasmonic_quality_−ε1/ε2_at_633_nm": 2.2, "colour_CIELAB": {"L*": 93, "a*": 0, "b*": 2, "C*": 2}, "sunlight_absorbed_by_an_opaque_piece_percent": 15, "daylight_through_a_10_nm_film_percent": 28, "width_of_hyperbolic_range_eV": 0.0, "absorption_of_a_small_sphere_in_water_um2_per_um3": {"400 to 700 nm": 12, "700 to 1350 nm": 1.9}, "mean_interband_ε2_from_800_to_2500_nm": 34}, "ground_state": {"method": "r²SCAN", "program": "dft", "energy_above_hull_meV_per_atom": 11, "magnetic_order": "none"}, "notes_on_the_results": {"notes": ["The free electrons' plasma energy is 7.92 eV (8.1 across c and 7.6 along c). The mean ε₁ first rises through zero at 7.67 eV, but with an ε₂ of 2.2 that is too damped to count as a plasmon. With such a loss a zero counts only if its width is under a fifth of its energy, and this one's width is 5.80 eV. The mean ε has no plasmon up to 21 eV.", "Up to 8 eV, the mean ε₂ of the transitions between bands has a local peak of 3.7 at 5.6 eV. It is already over 1 at 0.3 eV, the lowest energy that is looked at, so no onset is given.", "At 633 nm, depending on the polarisation, it reflects 84% across c and 88% along c, a contrast of 3 points by the unrounded values.", "Between 0.5 and 5 eV, a small sphere of it in water absorbs with its most prominent peak at 4.24 eV, where its cross-section for each volume is 168 μm² per μm³ and ε is −2.8 + 2.4i for the polarisation that absorbs most. The sphere's plasmon needs ε₁ near −3.5 and a small ε₂."]}, "run_times": {"this_property": ["r²SCAN single point with independent-particle optics (10 atoms, 507 k-points, 131 bands, k·p interpolation between the k-points): 97 s on 4 vCPUs (AMD EPYC)."]}}